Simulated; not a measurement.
{"formula": "Sc4ZrIn5", "space_group": "P4/mmm", "property": "relaxed structure and formation energy", "method": {"name": "r²SCAN", "program": "dft", "known_error": "On alloys and other crystals with few anions or none in our tests, it missed measured formation enthalpies by 0.05 eV per atom and volumes by 1.5% on average. Its competing phases and elements may have used any of our builds. Put on one zero, their energies agreed within 0.13 meV per atom in nine of ten, but about one magnetic run in fifty ended in another state."}, "notes": ["A learned potential took the relaxation's first steps, and DFT finished it. No distortion of lower symmetry was looked for, except any that an order of spins or orbitals brings, so the crystal may be unstable against one.", "The hull is built from a list of measured and predicted phases of these elements, in the same method. Most of those were relaxed by a learned potential and then loosely by DFT, which in a few left the potential's cell as it was.", "In our tests the cohesive energies of 22 transition metals missed by 0.4 eV per atom on average, and a compound carries its elements' errors in proportion.", "The states at the Fermi level are averaged over about 0.1 eV.", "A label such as Sc1 counts that element's sites, in the structure's order.", "The formation energy is relative to hcp Sc (ferromagnetic in r²SCAN, unlike the real metal; the moments lower that metal by about 40 meV per Sc atom), ω-Zr (lower in r²SCAN than its usual form) and tetragonal In.", "Our list of phases has no other structure of this formula, so none was compared.", "r²SCAN can give a metal moments that are too large, or that the real one lacks, and can choose the wrong order."], "caution": "Some of these results are doubtful; see the notes after them.", "values": {"formation_energy_eV_per_atom": -0.532, "energy_above_hull_meV_per_atom": 0, "cohesive_energy_eV_per_atom": 3.91, "band_gap_eV": 0.0, "states_at_fermi_level_per_eV_per_atom": 0.5, "unenhanced_sommerfeld_coefficient_mJ_per_K2_per_mol_of_atoms": 1.19, "density_g_per_cm3": 6.33, "volume_Å3_per_atom": 22.17, "magnetic_order": "antiferromagnetic", "kind_of_order_is_decided_in_this_method": false, "net_moment_μB_per_formula_unit": 0.0, "dimensions_of_bonding": 3, "is_polar": false, "nearest_neighbours_Å": {"Sc–In": 3.13, "Zr–In": 3.15}, "neighbours": {"Sc1": "8 In (4 at 3.13 and 4 at 3.15 Å) and 4 Sc at 3.18 Å [cuboctahedron]", "Sc2": "8 In at 3.14 Å and 4 Sc at 3.18 Å [cuboctahedron]", "Zr": "8 In at 3.15 Å and 4 Zr at 3.18 Å [cuboctahedron]", "In1": "8 Sc at 3.14 Å and 4 In at 3.18 Å [cuboctahedron]", "In2": "4 Sc at 3.13 Å, 4 Zr at 3.15 Å and 4 In at 3.18 Å [cuboctahedron]", "In3": "8 Sc (4 at 3.14 and 4 at 3.15 Å) and 4 In at 3.18 Å [cuboctahedron]"}, "lowest_mixture_of_other_formulas": [{"formula": "ScIn", "space_group": "P4/mmm", "share_of_atoms": 0.8, "formation_energy_eV_per_atom": -0.556, "structure_is_from": "the Materials Project"}, {"formula": "ZrIn", "space_group": "P4/mmm", "share_of_atoms": 0.2, "formation_energy_eV_per_atom": -0.434, "structure_is_from": "the Materials Project"}], "energy_above_that_mixture_meV_per_atom": 0}, "structure": {"cell": {"a": 3.177, "c": 21.961}, "sites": [["Sc", "2g", 0, 0, 0.1994], ["Sc", "2g", 0, 0, 0.3998], ["Zr", "1a", 0, 0, 0], ["In", "1d", 0.5, 0.5, 0.5], ["In", "2h", 0.5, 0.5, 0.1003], ["In", "2h", 0.5, 0.5, 0.3]], "relaxed_in": "r²SCAN", "before_relaxation": {"source": "a calculated one from the Alexandria database", "space_group": "P4/mmm", "cell": {"a": 3.184, "c": 22.06}, "sites": [["Sc", "2g", 0, 0, 0.199], ["Sc", "2g", 0, 0, 0.3998], ["Zr", "1a", 0, 0, 0], ["In", "1d", 0.5, 0.5, 0.5], ["In", "2h", 0.5, 0.5, 0.1], ["In", "2h", 0.5, 0.5, 0.2997]]}}, "notes_on_the_results": {"notes": ["The relaxed crystal is itself among the listed phases, one from Alexandria.", "The magnetic order is undecided, since the lowest states are too close to rank with confidence."]}, "run_times": {"relaxation_and_ground_state": ["The learned potential PET-MAD, first guess at the structure, which DFT may not use (10 atoms): 13 s on 4 vCPUs (AMD EPYC).", "r²SCAN single point, 12 runs (10 atoms): from 12 s (196 k-points, light settings) to 38 s (196 k-points, spin-polarised, light settings) on 4 vCPUs (AMD EPYC), summing to 4.5 min.", "r²SCAN single point, 25 runs (spin-polarised): from 9 s (20 atoms, 121 k-points, light settings) to 38 s (40 atoms, 64 k-points, light settings) on 16 vCPUs (AMD EPYC), summing to 7.3 min.", "r²SCAN relaxation, 6 runs (spin-polarised): from 16 s (10 atoms, 196 k-points, 6 steps) to 51 s (20 atoms, 216 k-points, 4 steps) on 16 vCPUs (AMD EPYC), summing to 2.7 min.", "r²SCAN single point (20 atoms, 121 k-points, spin-polarised, light settings): 33 s on 16 vCPUs (AMD EPYC).", "r²SCAN single point with band energies (10 atoms, 484 k-points, bands at 120 k-points, spin-polarised): 33 s on 16 vCPUs (AMD EPYC).", "Together these used 3.3 vCPU-hours."]}}